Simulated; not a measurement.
{"defect": "C in place of Si (an antisite)", "place": "4.2 Å into the 4H-SiC from interface 1, the Si face, (0001), of 4H-SiC under Al₂O₃", "stack": "Al₂O₃ on 4H-SiC(0001)", "series": ["C on the Si site of 4H-SiC in a stack of Al₂O₃ on 4H-SiC(0001), by its depth at interface 2, the C face, (000-1), of 4H-SiC under Al₂O₃"], "model": "The clean cell has 285 atoms and is 11.1 × 11.1 Å in the plane. It repeats 12 Å of 4H-SiC and 12 Å of amorphous Al₂O₃, with no vacuum. The cell is a periodic stack of 12 Å of 4H-SiC(0001), at its own r²SCAN lattice in the plane, and 12 Å of amorphous Al₂O₃, of about 3.1 g/cm³. The channel's two faces have 13 Si–O, 7 C–Al, 6 C–O, 2 C–H and 2 Si–H bonds. The film has just enough oxygen to close every shell. The learned potentials NEP89 and PET-MAD melted the film and cooled it over about 90 ps, with restraints that kept the faces' chosen bonds, the layers and a small dipole, and kept it from crystallising. It was chosen from several such quenches for a clean gap and a weak field in the channel, in r²SCAN. r²SCAN made and undid 12 defects in it, to let it settle, and relaxed its atoms and its period. A real interface has many local structures, and this is only one model. The disorder of so small a cell leaves a built-in field of about 0.9 V/nm in the film, in HSE06, which shifts its levels with depth.", "method": "Plane-wave PAW DFT in our DFT code, with waves that fade out about a cutoff of 510 eV and end at 561, the one k-point (¼, ¼, ¼) and 0.01 eV of Gaussian smearing. The meta-GGA r²SCAN and the screened hybrid HSE06 each relaxed all the atoms, at a fixed lattice. The learned potential PET-MAD, which knows no charge, relaxed 50 starts near this site and proposed 13 forms. Rough neutral single points, and then the relaxed states' orbitals, suggested which charges could be stable with the Fermi level between about -0.2 and 3.4 eV on HSE06's scale below. No charge past ±4 was tried, nor past ±2 in a cell that differs from the clean one only by an O atom or an added H. r²SCAN relaxed the likeliest forms, and some that were built by rule, with the charge +2, +1, 0, −1 or −2. In each charge that it held, it also relaxed any new form among the lowest two that another learned potential found from those forms and 32 or more distortions. That search had two rounds, whose starts and forms are counted together, repeats included. The second had more and other distortions, and handed up to twice as many forms to r²SCAN. HSE06 relaxed the lowest of them and further starts, with the charge +1, 0 or −1. Each charge's lowest state was then solved again, in every functional, with a free spin and a search for lower electronic states. A charge counts only if it stays at the defect. Its periodic images are removed by this study's own solution of Komsa and Pasquarello's model, with a Gaussian charge and a fitted dipole between layers of calculated permittivity, lined up at the far atoms. As a check, HSE06 relaxed each state again in a cell of twice the area, without that search. A layer's band edges are calculated apart, in the same functional on a k-mesh, and lined up by the potential at its inner atoms. They are the bulk material's, and lack a thin layer's confinement, though a monolayer's are those of the lone sheet. A crystal's have r²SCAN's shift from spin–orbit coupling, which nothing else has, and a glass's lie in the tails of its bands. No energy has vibrations or temperature.", "known_errors": "Against 10 measured levels of dangling bonds at Si and SiC under SiO₂, HSE06 was 0.58 eV off on average (28% of the gap). That failed our check, as it did no better between like cases than predicting no change. On Si its +1/0 levels were on average 0.31 eV too low (28%), and its 0/−1 levels 0.13 eV too high (12%). On SiC those of a C adatom over a second-layer C, which may not be the measured centre, were 2.01 eV too high (62%). On the hollow site, which was tried afterwards, its +1/0 level was 0.43 eV too low (13%), and its 0/−1 level 0.92 eV too high (28%). Against 46 measured levels of main-group defects in bulk crystals, placed in the middle of such stacks' channels, HSE06 gave a value for 43, and was 0.13 eV off on average (7% of the gap). That missed our marks, but beat predicting no change between like cases. Against 24 measured levels of transition metals placed likewise, HSE06 was 0.18 eV off on average (13% of the gap). That passed our check. Against 9 measured levels in insulators, which are less surely assigned, HSE06 gave a value for 7, and was 0.54 eV off on average (8% of the insulator's calculated gap), mostly too low. That missed our marks, but beat predicting no change between like cases. Against 36 measured valence offsets at insulators, HSE06 was 0.73 eV off on average (36% of their size), mostly too low. That missed our marks, but beat predicting no change between like cases. HSE06's isotropic hyperfine couplings were a median of 22% from 9 measured ones. That missed our marks, but beat predicting no change between like cases. This stack's HSE06 barrier for holes from 4H-SiC into amorphous Al₂O₃, at its (0001) face, is 0.25 eV (14%) under one laboratory's measurement. This stack's HSE06 barrier for electrons from 4H-SiC into amorphous Al₂O₃, at its (0001) face, is 0.89 eV (57%) under one laboratory's measurement. A 4×4 k-mesh moved r²SCAN's formation energies of seven defects by up to 0.03 eV (about 1%) in a stack on Si that is 12 Å wide, and a Si vacancy's by 0.18 eV (about 5%) in one of 11 Å. The search for forms had one round unless the method says two, and it can miss a lower one, above all in a glass. After one round, a harder search put some charge over 0.1 eV lower in r²SCAN in 18 of 70 random defects, by 0.55 eV on average (19% of those formation energies) and up to 1.3. After two, a third round did so in 8 of 50 others, by 0.47 eV on average (23% of those formation energies) and up to 1.0. A state with fewer than two unpaired electrons had our DFT code's light search for lower electronic states, and its standard one lowered none of 180 such states. In 139 defects, VASP's r²SCAN levels on the same structures differed by 0.02 eV on average (0.8% of the first layer's HSE06 gap).", "notes": ["None of the other charges that were tried gave HSE06 a deep level in that range. This cell can't show a shallow level."], "conventions": "Edges, levels and orbitals count from each functional's own valence edge of 4H-SiC, where that layer comes nearest to the defect. A formation energy has the Fermi level there, and exchanges atoms with graphite and Si. A solid element has its r²SCAN structure, a dense k-mesh, and no spin unless it's Cr, Mn, Fe, Co or Ni. Atoms keep their numbers in the clean stack. The near atoms' places count from the defect's centre, with z across the layers. Each is at its periodic image nearest that, so a bond may cross the cell's edge. An IAO charge is an atom's charge in our DFT code's intrinsic atomic orbitals.", "the_site_in_the_clean_stack_in_HSE06": {"atoms": [{"atom": "Si83", "bonds_angstrom": ["C 1.879", "C 1.881", "C 1.886", "C 1.889"], "bond_angles_degrees": [109.1, 109.1, 109.2, 109.4, 109.7, 110.3], "iao_charge": 1.06}]}, "band_edges_eV": {"HSE06": {"4H-SiC": {"valence": 0.0, "conduction": 3.13}, "amorphous Al₂O₃": {"valence": -1.53, "conduction": 3.91}}, "HISS": {"4H-SiC": {"valence": 0.0, "conduction": 3.67}, "amorphous Al₂O₃": {"valence": -1.85, "conduction": 4.66}}, "TASK": {"4H-SiC": {"valence": 0.0, "conduction": 2.96}, "amorphous Al₂O₃": {"valence": -1.3, "conduction": 4.82}}, "r²SCAN": {"4H-SiC": {"valence": 0.0, "conduction": 2.6}, "amorphous Al₂O₃": {"valence": -1.13, "conduction": 3.24}}, "G₀W₀ from HSE06, in the bulk crystal, on HSE06's scale, with no like correction to the defect's levels": {"known_error": "G₀W₀'s edges aren't shown to be better than the hybrids'. It has no vertex terms or vibrations, its gap of Si is 1.41 eV, or 26% over the 1.12 measured at room temperature, and a start from r²SCAN made seven crystals' gaps 6 to 15% narrower.", "4H-SiC": {"valence": -0.68, "conduction": 3.01}}}, "lowest held charges as the Fermi level rises through the gap of 4H-SiC": {"HSE06": ["0"], "HISS": ["0"], "TASK": ["0"], "r²SCAN": ["0"]}, "U = E(q+1) + E(q−1) − 2E(q), in eV, by q": {"0": {"r²SCAN": 4.02}}, "charge_states": [{"charge": "0", "formation_energy_eV": {"HSE06": 3.81, "HISS": 4.18, "r²SCAN": 3.85}, "in_HSE06": {"net_spin_moment_mu_B": 0, "atoms": [{"atom": "C286", "bonds_angstrom": {"C98": 1.666, "Si111": 1.926, "Si112": 1.93, "Si116": 1.931}, "bond_angles_degrees": [104.0, 104.2, 104.2, 114.0, 114.6, 114.6], "iao_charge": -0.76}, {"atom": "C98", "bonds_angstrom": {"C65": 1.655, "C68": 1.657, "C286": 1.666, "C69": 1.667}, "bond_angles_degrees": [108.9, 109.2, 109.3, 109.4, 109.9, 110.1], "iao_charge": 0.1, "iao_charge_in_the_clean_stack": -1.05}, {"atom": "Si111", "bonds_angstrom": {"C97": 1.878, "C93": 1.879, "C126": 1.908, "C286": 1.926}, "bond_angles_degrees": [107.3, 107.7, 108.4, 108.6, 110.4, 114.4], "iao_charge": 1.03, "iao_charge_in_the_clean_stack": 1.05}, {"atom": "Si112", "bonds_angstrom": {"C94": 1.877, "C99": 1.879, "C127": 1.91, "C286": 1.93}, "bond_angles_degrees": [107.2, 108.1, 108.2, 108.3, 110.2, 114.8], "iao_charge": 1.03, "iao_charge_in_the_clean_stack": 1.05}, {"atom": "Si116", "bonds_angstrom": {"C101": 1.875, "C102": 1.882, "C131": 1.895, "C286": 1.931}, "bond_angles_degrees": [107.6, 108.1, 108.2, 108.3, 109.9, 114.7], "iao_charge": 1.03, "iao_charge_in_the_clean_stack": 1.05}], "new_bonds_angstrom": {"C65–C98": 1.65, "C68–C98": 1.66, "C69–C98": 1.67, "C98–C286": 1.67, "Si111–C286": 1.93, "Si112–C286": 1.93, "Si116–C286": 1.93}, "broken_bonds_angstrom": {"C98–Si111": 3.02, "C98–Si112": 3.03, "C98–Si116": 3.03}, "largest_move_of_a_host_atom_angstrom": {"within 5 Å": 1.89, "beyond": 0.05}, "included_correction_for_periodic_images_eV": 0.0, "near_atoms_angstrom": {"C286": [0.0, 0.0, 0.0], "C98": [0.0, 0.0, -1.67], "Si111": [-0.42, -1.71, 0.79], "Si112": [-1.27, 1.21, 0.8], "Si116": [1.69, 0.48, 0.8], "C65": [-1.51, -0.43, -2.21], "C68": [1.12, -1.09, -2.23], "C69": [0.38, 1.51, -2.24], "C102": [2.12, 2.22, 0.21], "C99": [-0.86, 2.95, 0.22], "C101": [2.99, -0.73, 0.21], "C94": [-2.99, 0.72, 0.23], "C97": [0.86, -2.95, 0.21], "C93": [-2.13, -2.22, 0.23], "C131": [1.7, 0.48, 2.69], "C126": [-0.42, -1.72, 2.7], "C127": [-1.28, 1.21, 2.71]}}, "change of HSE06's formation energy in a cell of twice the area, eV": -0.01}], "to_add_to_HSE06's_formation_energies_eV": {"with Si from 4H-SiC that is in equilibrium with the element C": -0.55, "with C from 4H-SiC that is in equilibrium with the element Si": 0.55}, "HSE06's levels beyond that range, without the electronic search, eV": {"+1/0": -0.5, "0/−1": 3.92}, "charges_tried_and_not_held": {"r²SCAN": {"+2": "a hole lay in the stack's own filled states, wholly or in part"}}, "agreement_of_the_functionals": {"formation_energies_of_one_sign": "1 of 1"}, "run_times": ["r²SCAN relaxation in our DFT code, 30 runs (285 atoms): 49 to 705 s each on 16 vCPUs (AMD EPYC, AMD EPYC 9755, Intel Xeon).", "search of the defect's forms with the learned potential PET-MAD, 2 runs (285 atoms): 353 to 445 s each on 16 vCPUs (AMD EPYC, Intel Xeon).", "r²SCAN single point with a search for lower states in our DFT code, 4 runs (285 atoms): 80 to 203 s each on 16 vCPUs (AMD EPYC, Intel Xeon, Intel Xeon 6975P-C).", "r²SCAN rough single points on the proposed forms in our DFT code, 4 runs (285 atoms): 74 to 342 s each on 16 vCPUs (AMD EPYC, Intel Xeon).", "relaxations with a learned potential, and not DFT, 6 runs (285 atoms): 6 to 13 s each on one shared H100.", "HSE06 relaxation in our DFT code, 6 runs (285 atoms): 183 to 964 s each on 16 vCPUs (AMD EPYC, AMD EPYC 9755, Intel Xeon).", "HSE06 single point with a search for lower states in our DFT code (285 atoms): 33 s on one H200.", "HSE06 single point with a search for lower states in our DFT code (285 atoms): 700 s on 32 vCPUs (AMD EPYC 9755).", "HISS single point with a search for lower states in our DFT code (285 atoms): 44 s on one H100.", "HISS single point with a search for lower states in our DFT code (285 atoms): 75 s on one H200.", "TASK single point with a search for lower states in our DFT code, 2 runs (285 atoms): 85 to 279 s each on 16 vCPUs (AMD EPYC, Intel Xeon).", "HSE06 relaxation in our DFT code (570 atoms): 29 s on one H100.", "HSE06 relaxation in our DFT code (570 atoms): 503 s on 32 vCPUs (AMD EPYC)."]}